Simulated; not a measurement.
{"formula": "Au2(Se6)(AsF6)2", "space_group": "P-1", "property": "refractive index and optical absorption", "method": {"name": "r²SCAN+rVV10 by independent particles, moved to HSE06's gap, without excitons, local fields, phonons or spin–orbit coupling", "program": "dft", "known_error": "In our tests on 54 crystals with direct gaps over 1.2 eV, it missed the refractive index measured below the gap by 3% on average, while Abbe numbers were about a quarter too high, and absorption near the edge was often only half the measured."}, "notes": ["Local fields would lower the index and the absorption most for light polarised perpendicular to its layers. In our tests on four layered semiconductors, that index less the one within the layers was 0.2 to 0.6 too high, so a large birefringence may be half the real one, and a small one many times too small or of the wrong sign. If p, d or f levels of Au form a band edge, spin–orbit coupling mixes them, which can brighten a weak or forbidden transition, though not one that parity forbids, and can shrink the spread between polarisations.", "The onsets share the error of HSE06's gap. In our tests on 150 semiconductors to which it gave 1 to 4 eV, HSE06 missed the measured gap by 0.3 eV on average, and was up to about 1 eV too narrow in ionic ones.", "Coordinates of k are in the reciprocal axes of the conventional cell.", "The remaining notes are on the crystal's structure and ground state.", "In our tests on compounds of Rh, Ir, Pd, Pt or Au with oxygen or a halogen, the gap in r²SCAN+rVV10 was typically 30 to 50% narrower than HSE06's, which may itself be too wide."], "structure": {"cell": {"a": 5.499, "b": 8.812, "c": 9.092, "alpha": 58.27, "beta": 82.09, "gamma": 85.14}, "sites": [["Au", "1a", 0, 0, 0], ["Au", "1e", 0.5, 0.5, 0], ["As", "2i", 0.0201, 0.7002, 0.6093], ["Se", "2i", 0.341, 0.0258, 0.7795], ["Se", "2i", 0.3846, 0.2221, 0.0364], ["Se", "2i", 0.4569, 0.7402, 0.2351], ["F", "2i", 0.0501, 0.5155, 0.2163], ["F", "2i", 0.0924, 0.3474, 0.5314], ["F", "2i", 0.1015, 0.9087, 0.4309], ["F", "2i", 0.1228, 0.7496, 0.7527], ["F", "2i", 0.2718, 0.2235, 0.3564], ["F", "2i", 0.314, 0.6248, 0.5778]], "relaxed_in": "r²SCAN+rVV10", "starting_structure": "a guess, made by putting other elements into another crystal's structure, and relaxing or resizing it with learned potentials"}, "values": {"refractive_index_at_long_wavelengths": 2.18, "electronic_permittivity": 4.76, "refractive_index_at_589_nm": 2.41, "refractive_index_at_589_nm_by_polarisation": {"at 21° from a": 2.19, "at 29° from c": 2.23, "at 10° from b": 2.77}, "birefringence_at_long_wavelengths": 0.342, "birefringence_at_589_nm": 0.587, "abbe_number": null, "onset_of_direct_absorption_at_1_per_μm_eV": 2.28, "onset_above_band_gap_eV": 0.14, "onset_of_direct_absorption_at_10_per_μm_eV": 2.35, "direct_absorption_at_589_nm_per_μm": 0, "efficiency_of_an_ideal_solar_cell_0.5_μm_thick_by_direct_absorption_percent": 15.2}, "ground_state": {"method": "r²SCAN+rVV10", "program": "dft", "energy_above_hull_meV_per_atom": 0, "magnetic_order": "none"}, "notes_on_the_results": {"notes": ["Every transition is moved up by 0.72 eV, which makes the least direct gap 2.28 eV, as in HSE06. The band gap in HSE06 is 2.14 eV, and without phonons nothing is absorbed between the two.", "The transition across r²SCAN+rVV10's least direct gap, at a point near k = (0.16, 0.28, 0.65), is weak: its Kane energy 2|p|²/m is 0.09 eV, as a mean over polarisations. No transition at that point up to 3.0 eV higher has a mean Kane energy of 1 eV. But absorption is strong just above that gap, so the transition across the least direct gap doesn't describe the edge.", "Some polarisation reaches 1 per μm at 2.28 eV, and at 2.83 eV all of them do, a spread of 0.55 eV. The first polarisation lies at 34° from b and the last at 6° from c, 81° apart.", "Up to 9 eV, the mean ε₂, smoothed by 0.1 eV, has peaks of 1.7 at 2.4 eV, 3.2 at 3.8 eV, 5.7 at 5.4 eV and 5.8 at 6.9 eV.", "The mean index doesn't rise from 656 nm to 486, where it is 2.33 and 2.17, so it has no Abbe number.", "Sunlight (AM1.5G) offers 11.6 mA/cm² above the band gap of 2.14 eV, of which a film 500 nm thick on a mirror, with no reflection at its front, absorbs 9.0 by direct transitions. With only the radiative loss of a perfect absorber with that gap, a film's efficiency would be 15.2%.", "Spin–orbit coupling, which is left out, narrows the band gap by 0.05 eV, but hardly changes the least direct one."]}, "run_times": {"this_property": ["HSE06 single point with band energies (22 atoms, 45 k-points, bands at 8 k-points): 37 s on 32 vCPUs (AMD EPYC).", "r²SCAN+rVV10 single point with independent-particle optics (22 atoms, 45 k-points, 199 bands, k·p interpolation between the k-points): 47 s on 16 vCPUs (AMD EPYC).", "r²SCAN+rVV10 single point with independent-particle optics (22 atoms, 45 k-points, 1 k-point for the optics, 34 empty bands): 29 s on 16 vCPUs (AMD EPYC).", "Together these used 40 vCPU-minutes."]}}